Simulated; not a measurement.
{"material": "amorphous Sr₀.₉Nb₀.₁O₁.₁₅ on GaP", "family": "amorphous insulators on silicon, germanium and other cubic channels", "design": {"channel": "GaP", "host": "Sr", "guest": "Nb", "share": 0.1, "nitrogen": 0}, "what": "one cell of amorphous Sr₀.₉Nb₀.₁O₁.₁₅", "formula": "Nb4Sr40O50", "method": "Quenched from the melt with the learned potential PET-MAD, which also gave the vibrations, and relaxed with its cell in r²SCAN (our DFT code). The gap with vibrations is from one snapshot, so its difference from the gap at rest is noisy. A gap is at Γ. It passes over one filled level for every 20 anions, and up to as many empty ones that are spread over fewer than ten atoms. Our DFT code is version 0.2.0, and VASP is version 6.6.1, in our patched build r10. PET-MAD gives forces in two ways, as the gradient of its energy and by a quicker direct prediction, which needn't agree with it. This cell was quenched with the gradient, and the glasses in the method's own check against measurements with the direct forces. The optical permittivity is from r²SCAN in VASP.", "check_against_measurements": {"summary": "This method failed its check, against internal photoemission from one group on 12 channels and photoemission from seven groups on silicon. Between channels, a change in the insulator's conduction edge over the channel's valence edge was 0.68 eV off (root mean square), where 0.5 was allowed and predicting no change gives 0.70. A change of insulator was 0.69 eV off for electrons, against 0.64, and 0.87 for holes, against 0.92. Without silica, both were about twice as far off as predicting no change. Against internal photoemission, the conduction edges of insulators other than silica lay 0.5 eV too low on silicon, on average, and 0.5 eV too high on germanium. Barriers for holes were 0.7 eV too high on average, and Al₂O₃'s and HfO₂'s on silicon 0.9 to 2.3 eV too high. Nine of the alloy channels weren't compared, SiGe among them. The channel's gap, which the barrier for electrons subtracts, is unchecked, as are the density, the permittivity and the bonds.", "properties": {}}, "caveats": ["By our own rule, a cell is partly crystallised if its cations' strongest Bragg peak is over half a perfect crystal's. Glassy ones have 0.15 to 0.4 of it, and some lie between.", "The hybrid's gaps of these glasses can miss those of real films by about 2 eV either way. Silica's is 9.9 eV against a measured 8.9 (Afanas'ev and Stesmans, 2000)."], "quench_ps": 13.8, "partly_crystallised": false, "density_g_cm3": 4.36, "optical_permittivity_zz": 3.339, "gap_ev": {"r2scan": 2.878, "hse06": 3.805, "dielectric_dependent_pbe0": 4.943, "dielectric_dependent_pbe0_with_vibrations": 4.809}, "cations": {"Nb": {"anions_around": 4.75, "median_bond_angstrom": 1.928}, "Sr": {"anions_around": 5.3, "median_bond_angstrom": 2.516}}, "largest_force_left_ev_angstrom": 0.041, "structure_from_learned_potential": {"lattice_angstrom": [[12.209, 0.0, 0.0], [0.0, 12.209, 0.0], [0.0, 0.0, 12.209]], "sites_fractional": [["Sr", 0.6636, 0.1889, 0.5753], ["Sr", 0.8788, 0.0593, 0.0732], ["Sr", 0.92, 0.7186, 0.4565], ["Sr", 0.2299, 0.6585, 0.9618], ["Sr", 0.3443, 0.1049, 0.409], ["Sr", 0.7846, 0.6461, 0.1947], ["Sr", 0.5892, 0.5478, 0.0032], ["Sr", 0.7627, 0.7983, 0.912], ["O", 0.3054, 0.8733, 0.158], ["Nb", 0.767, 0.1221, 0.3244], ["O", 0.2356, 0.2938, 0.9298], ["O", 0.9111, 0.4833, 0.1527], ["Sr", 0.7849, 0.3455, 0.0981], ["Sr", 0.4315, 0.6682, 0.7522], ["O", 0.4144, 0.0873, 0.2043], ["O", 0.1468, 0.7105, 0.1415], ["O", 0.3575, 0.4504, 0.2385], ["Sr", 0.5212, 0.3548, 0.2731], ["O", 0.9604, 0.2323, 0.0106], ["Sr", 0.2128, 0.9063, 0.9028], ["Sr", 0.3466, 0.6442, 0.2334], ["O", 0.6622, 0.4988, 0.2645], ["Nb", 0.6977, 0.0863, 0.8445], ["O", 0.7126, 0.0247, 0.1996], ["O", 0.7283, 0.7495, 0.4349], ["Sr", 0.4117, 0.7831, 0.4819], ["Sr", 0.7466, 0.5394, 0.7182], ["O", 0.8286, 0.2167, 0.4417], ["Sr", 0.6464, 0.8736, 0.3088], ["Sr", 0.1583, 0.8354, 0.33], ["O", 0.6944, 0.2422, 0.2544], ["Nb", 0.284, 0.0224, 0.1587], ["O", 0.2857, 0.9234, 0.4644], ["Sr", 0.7022, 0.8527, 0.6105], ["O", 0.2195, 0.6331, 0.7662], ["O", 0.5587, 0.5227, 0.7988], ["Sr", 0.2486, 0.2352, 0.6603], ["Sr", 0.2672, 0.397, 0.4025], ["O", 0.042, 0.9351, 0.0882], ["Sr", 0.3399, 0.4222, 0.0492], ["O", 0.8852, 0.725, 0.0438], ["O", 0.4064, 0.6148, 0.0387], ["O", 0.0566, 0.2647, 0.7426], ["O", 0.8074, 0.9897, 0.8878], ["O", 0.4321, 0.2856, 0.4468], ["O", 0.5584, 0.0505, 0.913], ["O", 0.9418, 0.5278, 0.4481], ["O", 0.1046, 0.3509, 0.3025], ["O", 0.9636, 0.7576, 0.2531], ["O", 0.733, 0.2163, 0.7561], ["Sr", 0.4775, 0.4125, 0.6068], ["Sr", 0.1572, 0.9707, 0.5965], ["O", 0.2526, 0.0656, 0.0163], ["O", 0.0605, 0.7943, 0.5748], ["Sr", 0.0053, 0.3936, 0.5869], ["O", 0.685, 0.0358, 0.4284], ["O", 0.5124, 0.3207, 0.0392], ["Sr", 0.5981, 0.3368, 0.8559], ["Sr", 0.1074, 0.155, 0.8927], ["Sr", 0.0567, 0.549, 0.2802], ["O", 0.906, 0.0956, 0.2676], ["O", 0.8046, 0.728, 0.7332], ["O", 0.9575, 0.4992, 0.7571], ["Sr", 0.0857, 0.3425, 0.1062], ["Sr", 0.2117, 0.6174, 0.5676], ["Sr", 0.3838, 0.177, 0.9022], ["O", 0.7637, 0.4486, 0.9281], ["O", 0.6707, 0.4328, 0.5488], ["O", 0.5169, 0.8162, 0.6425], ["O", 0.0647, 0.7668, 0.9346], ["O", 0.1868, 0.0581, 0.2683], ["O", 0.1805, 0.1484, 0.5057], ["O", 0.4528, 0.2534, 0.735], ["Sr", 0.8865, 0.3063, 0.8388], ["Sr", 0.0494, 0.1799, 0.3675], ["O", 0.1971, 0.421, 0.5944], ["Sr", 0.4566, 0.9632, 0.7505], ["O", 0.414, 0.5937, 0.5495], ["Sr", 0.1567, 0.439, 0.8058], ["O", 0.2075, 0.6527, 0.374], ["Sr", 0.5839, 0.137, 0.1004], ["Sr", 0.7926, 0.4091, 0.3903], ["Sr", 0.4738, 0.8032, 0.0528], ["Nb", 0.0208, 0.7857, 0.0961], ["O", 0.3849, 0.8288, 0.8811], ["O", 0.4991, 0.7479, 0.3113], ["O", 0.2479, 0.0446, 0.7665], ["O", 0.7264, 0.1858, 0.9703], ["Sr", 0.0106, 0.7041, 0.7444], ["O", 0.6488, 0.0235, 0.706], ["O", 0.1307, 0.497, 0.9972], ["Sr", 0.5939, 0.6033, 0.4253], ["Sr", 0.9402, 0.55, 0.9664], ["O", 0.6501, 0.7247, 0.053]]}, "structure_after_r2scan": {"lattice_angstrom": [[12.271, -0.335, 0.18], [-0.335, 12.472, 0.283], [0.18, 0.283, 11.655]], "sites_fractional": [["Sr", 0.6283, 0.2069, 0.5796], ["Sr", 0.8631, 0.0682, 0.0686], ["Sr", 0.9132, 0.7238, 0.4722], ["Sr", 0.2359, 0.6515, 0.966], ["Sr", 0.3751, 0.0948, 0.4343], ["Sr", 0.7943, 0.6365, 0.2068], ["Sr", 0.5895, 0.5513, 0.0132], ["Sr", 0.7786, 0.7988, 0.898], ["O", 0.3295, 0.0225, 0.0488], ["Nb", 0.7448, 0.1086, 0.3294], ["O", 0.2605, 0.29, 0.8869], ["O", 0.8948, 0.4683, 0.1716], ["Sr", 0.7584, 0.3413, 0.0924], ["Sr", 0.4382, 0.6625, 0.7551], ["O", 0.3963, 0.1638, 0.2288], ["O", 0.1735, 0.7834, 0.1105], ["O", 0.3381, 0.4192, 0.2431], ["Sr", 0.5112, 0.3444, 0.2741], ["O", 0.9464, 0.2467, 0.0126], ["Sr", 0.2185, 0.9062, 0.9273], ["Sr", 0.3803, 0.6055, 0.2644], ["O", 0.6476, 0.5022, 0.269], ["Nb", 0.6904, 0.0861, 0.8376], ["O", 0.6966, 0.033, 0.1876], ["O", 0.7311, 0.7502, 0.4041], ["Sr", 0.4599, 0.806, 0.4732], ["Sr", 0.7576, 0.5439, 0.7157], ["O", 0.8061, 0.1979, 0.4502], ["Sr", 0.6555, 0.8521, 0.2498], ["Sr", 0.1656, 0.8094, 0.3222], ["O", 0.6781, 0.234, 0.2652], ["Nb", 0.2746, 0.0889, 0.176], ["O", 0.3614, 0.9391, 0.5596], ["Sr", 0.7179, 0.8754, 0.5885], ["O", 0.2304, 0.6161, 0.7594], ["O", 0.5607, 0.5253, 0.7995], ["Sr", 0.2379, 0.2303, 0.6678], ["Sr", 0.2478, 0.3333, 0.4006], ["O", 0.011, 0.9378, 0.0469], ["Sr", 0.3339, 0.4023, 0.0453], ["O", 0.8893, 0.7112, 0.0365], ["O", 0.4077, 0.6048, 0.0486], ["O", 0.0514, 0.2648, 0.7381], ["O", 0.7977, 0.993, 0.8827], ["O", 0.4343, 0.2779, 0.4657], ["O", 0.5505, 0.0445, 0.9096], ["O", 0.916, 0.5386, 0.4521], ["O", 0.048, 0.3414, 0.3658], ["O", 0.9841, 0.7427, 0.2413], ["O", 0.7309, 0.2179, 0.7477], ["Sr", 0.4613, 0.4121, 0.6084], ["Sr", 0.1799, 0.9596, 0.6055], ["O", 0.1698, 0.1821, 0.1321], ["O", 0.0944, 0.7893, 0.5397], ["Sr", 0.0137, 0.402, 0.5744], ["O", 0.6595, 0.0076, 0.4237], ["O", 0.5319, 0.3378, 0.0498], ["Sr", 0.6017, 0.341, 0.8514], ["Sr", 0.1055, 0.1664, 0.9155], ["Sr", 0.0475, 0.5409, 0.2926], ["O", 0.8889, 0.0815, 0.2807], ["O", 0.8351, 0.7348, 0.6947], ["O", 0.9675, 0.5015, 0.7531], ["Sr", 0.0507, 0.3352, 0.1464], ["Sr", 0.2397, 0.6077, 0.5501], ["Sr", 0.3839, 0.1532, 0.8763], ["O", 0.7666, 0.4558, 0.9184], ["O", 0.6662, 0.4254, 0.5571], ["O", 0.5534, 0.797, 0.6514], ["O", 0.0698, 0.7526, 0.9202], ["O", 0.233, 0.9977, 0.2988], ["O", 0.188, 0.1371, 0.4997], ["O", 0.4782, 0.2458, 0.7229], ["Sr", 0.8824, 0.3067, 0.831], ["Sr", 0.0064, 0.1582, 0.4182], ["O", 0.2146, 0.4159, 0.5859], ["Sr", 0.4643, 0.9405, 0.7356], ["O", 0.433, 0.6068, 0.514], ["Sr", 0.1563, 0.4351, 0.8066], ["O", 0.209, 0.6313, 0.3512], ["Sr", 0.5624, 0.1348, 0.0983], ["Sr", 0.7926, 0.3933, 0.3834], ["Sr", 0.4672, 0.8032, 0.0541], ["Nb", 0.0211, 0.7924, 0.0783], ["O", 0.3721, 0.8115, 0.8764], ["O", 0.469, 0.7944, 0.2669], ["O", 0.2303, 0.0525, 0.7877], ["O", 0.7162, 0.1848, 0.9685], ["Sr", 0.0366, 0.6941, 0.7283], ["O", 0.6479, 0.0256, 0.6951], ["O", 0.1322, 0.4806, 0.0169], ["Sr", 0.6206, 0.5887, 0.4503], ["Sr", 0.9454, 0.5392, 0.9706], ["O", 0.6534, 0.7415, 0.0603]]}, "run_times": ["r²SCAN and HSE06 on the channel's crystal in our DFT code (8 atoms): 15 s on 16 vCPUs (AMD EPYC).", "melt and quench of the insulator on the channel with PET-MAD, 10 runs (219 atoms): 458 to 4,685 s each on 16 vCPUs (AMD EPYC, Intel Xeon).", "r²SCAN relaxation of the stack in our DFT code, 10 runs (219 atoms): 253 to 476 s each on 16 vCPUs (AMD EPYC, Intel Xeon).", "melt, quench and vibrations of the glass with PET-MAD, on its energy's gradient, 6 runs (94 atoms): 1,931 to 3,470 s each on 4 vCPUs (AMD EPYC, Intel Xeon).", "r²SCAN relaxation of the glass in our DFT code, 6 runs (94 atoms): 88 to 594 s each on 16 vCPUs (AMD EPYC).", "levels of the glass in our DFT code, once with HSE06 and twice with dielectric-dependent PBE0, 6 runs (94 atoms): 203 to 778 s each on 16 vCPUs (AMD EPYC, Intel Xeon)."]}